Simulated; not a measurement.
{"formula": "Ba3ZnON2", "space_group": "P4/mmm", "property": "point defect", "of": {"defect": "Pm on Ba's site", "site": ["Ba", "2h", 0.5, 0.5, 0.2818]}, "method": {"name": "r²SCAN supercell at one k-point, searched from several starting structures in PBEsol, relaxed in VASP, given its energies by single points in our DFT code, corrected for its size, and set against HSE06's band edges, with the 4f electrons of Pm held in the core, as many as Pm³⁺ has", "program": "VASP 6.6.1 for the supercells' structures, with our DFT code for their energies, our DFT code for the band edges and the permittivity, and pydefect 0.10.1 for the correction", "known_error": "This sort of defect wasn't checked systematically, but donors' levels deeper than 0.1 eV were 0.4 eV from measured ones on average, and anion vacancies' 0.6 eV; any level at which the 4f shell of Pm gains or loses an electron is missing, and so is any charge that needs one; formation energies were 0.5 eV off for Schottky and Frenkel pairs, nearly all in halides, and a like calculation of neutral oxygen vacancies was 0.8 eV off. All those tests but the oxygen vacancies' had VASP's energies for the supercells, and not our DFT code's. The cells weren't relaxed again in our DFT code, which would usually change the energies only slightly."}, "notes": ["Charges from +1 to −1 were calculated, in a supercell of 56 atoms whose images lie 11.6 Å apart. There, at one mean-value k-point, away from Γ, VASP relaxed eleven defect structures with PBEsol, and then, with r²SCAN, the best at each charge that the defect held. A relaxation stops, often at its first step in the second functional, once it is predicted to gain under 4 meV more in the first or 8 meV in the second, and that gain is counted. One that runs out of steps may have up to 50 meV left. The size correction (after Kumagai and Oba) uses a static permittivity of 53 to 56 by axis. Of two sites it is on the one that is lowest at a charge of +1, by 0.45 eV in PBEsol. Its other charges were started only there, and on another site its levels may differ.", "Only the nearest neighbours are listed, so longer bonds may be left out."], "caution": "Some of these results are doubtful; see the notes after them.", "structure": {"cell": {"a": 4.107, "c": 9.167}, "sites": [["Ba", "1a", 0, 0, 0], ["Ba", "2h", 0.5, 0.5, 0.2818], ["Zn", "1b", 0, 0, 0.5], ["O", "1c", 0.5, 0.5, 0], ["N", "2g", 0, 0, 0.3011]], "relaxed_in": "r²SCAN", "starting_structure": "a calculated one from the Materials Project"}, "values": {"host_band_gap_eV": 1.29, "stable_charges": [1, 0], "further_charges_may_be_stable": true, "transition_levels": [{"charges": "+1/0", "above_valence_band_eV": 1.29, "below_conduction_band_eV": 0.0, "kind": "shallow donor"}], "formation_energy_with_fermi_level_at_valence_band_top_eV": {"+1": -0.4, "0": 0.89}, "formation_energy_with_fermi_level_in_mid_gap_eV": 0.25, "growth_for_these_energies": {"favours_the_defect": "most", "chemical_potentials_from_elements_at_0_K_eV": {"Pm": -2.31, "Ba": -0.39}, "in_equilibrium_with": ["the phases into which the crystal would decompose, in its place", "N₂ gas at 1000 K and 1 bar", "solid Ba₂ZnN₂ from the Materials Project", "solid BaZn₅ from the Materials Project", "solid PmN from the Materials Project"]}}, "ground_state": {"method": "r²SCAN", "program": "our DFT code", "energy_above_hull_meV_per_atom": 9, "magnetic_order": "none"}, "notes_on_the_results": {"notes": ["Aligned by the mean electrostatic potential, HSE06's valence-band top lies 0.48 eV below r²SCAN's, and its conduction-band bottom 0.21 eV above r²SCAN's, whose gap is 0.60 eV with the supercell's settings. Unless it is said below, a deep level stays put while those edges move, so its depth changes by that edge's shift.", "The formation energies and levels are from single points in our DFT code with r²SCAN, at the same k-point, on the structures that VASP relaxed: the perfect cell's and the defect's at a charge of +1. The elements' energies are our DFT code's too, as the chemical potentials are. The structures, the spins, the orbitals that decide which states count and the band masses are VASP's. So are r²SCAN's own gap and band edges above. Our DFT code holds the 4f electrons of Pm in the core too, with an f projector that was set by agreement with VASP.", "The level (+1/0) is shallow: no deeper state of its electron was found by a search that began in PBEsol, and a hydrogen-like model with a calculated band mass of 0.57 free-electron masses binds it by under 0.01 eV.", "At a charge of +1, it has 1 O at 2.24 Å and 4 N at 2.59 Å, where Ba had 1 O at 2.58 Å and 4 N at 2.91 Å.", "These energies put the crystal 9 meV per atom above its competing phases of other formulas, which is within the functional's error, so it is taken as level with them, which narrows the chemical potentials' range or fixes them.", "The 4f electrons of Pm are held in the core, so any band edge, level or trapping that they would bring is left out. At a charge of −1 the extra electrons spread widely from each of the search's usual starting structures that settled in PBEsol, whose conduction band lies too low. So four distorted starting structures were relaxed again at a k-point where that band lies 0.27 eV higher. None gave a settled structure with those electrons localised in the gap. A DX centre isn't ruled out.", "N₂ and O₂ are taken as no richer than at 1000 K and 1 bar, and all else is at 0 K. With the Fermi level less than 0.40 eV above the valence-band top its energy is below zero, so it would form until it had pushed the Fermi level back.", "The remaining notes are on the crystal's structure and ground state.", "At its size, the gap in r²SCAN is typically 20 to 40% too narrow, by our tests, and can be under half the real one."]}, "run_times": {"this_property": ["Our DFT code, r²SCAN single point (7 atoms, 64 k-points): 7 s on 4 vCPUs (Intel Xeon).", "Our DFT code, HSE06 single point with band energies (7 atoms, 147 k-points, bands at 2 k-points): 57 s on 16 vCPUs (Intel Xeon).", "Our DFT code, r²SCAN single point with band energies (7 atoms, 128 k-points, bands at 4 k-points): 9 s on 4 vCPUs (Intel Xeon).", "Our DFT code, r²SCAN DFPT Γ-point phonons, permittivity and Born charges with their ground state (7 atoms, 256 k-points, further k-points of its own for the field's response): 50 s on 16 vCPUs (AMD EPYC).", "Our DFT code, r²SCAN DFPT Γ-point phonons with their ground state (7 atoms, 968 k-points): 51 s on 16 vCPUs (AMD EPYC).", "pydefect, finite-size charge corrections, 10 runs: 1 to 3 s each on 4 vCPUs (AMD EPYC), summing to 19 s.", "Our DFT code, r²SCAN single point (56 atoms, 1 k-point, charged cell): 20 s on 16 vCPUs (Intel Xeon).", "Our DFT code, r²SCAN single point (56 atoms, 1 k-point): 75 s on 4 vCPUs (Intel Xeon).", "Its runs, timed or not, include those on the perfect crystal, and any on an element, but not those behind its hull of competing phases."]}}